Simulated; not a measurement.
{"formula": "Rb4CeDy3S8", "space_group": "R-3m", "property": "band gap", "method": {"name": "HSE06, without phonons or spin–orbit coupling", "program": "our DFT code", "known_error": "We have no test on such magnets, and in our tests on 44 magnetic insulators of 3d metals HSE06 missed the measured gap by 0.7 eV on average."}, "notes": ["Whether the gap is direct is left open, since the calculated cell is nearly 4 copies of a smaller one, whose bands it folds together.", "Real 4f levels can lie within the gap, and absorb light below it.", "The remaining notes are on the crystal's structure and ground state.", "Dy is calculated as trivalent, with its 4f electrons held in the core, so their moment and levels are left out. Its PAW file is pslibrary's, regenerated with an added f projector that was set by agreement with VASP.", "r²SCAN leaves the 4f electron of trivalent Ce at the Fermi level, which can make an insulator a metal. A partly filled 4f shell has several states in r²SCAN, and a calculation can end in one that is up to 0.1 eV per atom above the lowest.", "r²SCAN+rVV10 can choose the wrong magnetic order, or give one to a crystal that really has none."], "caution": "The crystal's structure or ground state is in some doubt; see the notes after the results.", "values": {"band_gap_eV": 2.82, "gap_type": null, "least_direct_gap_eV": null}, "structure": {"cell": {"a": 8.176, "c": 22.825}, "sites": [["Rb", "3a", 0, 0, 0], ["Rb", "9e", 0.5, 0, 0], ["Ce", "3b", 0, 0, 0.5], ["Dy", "9d", 0.5, 0, 0.5], ["S", "6c", 0, 0, 0.231], ["S", "18h", 0.1621, 0.8379, 0.1015]], "relaxed_in": "r²SCAN+rVV10", "starting_structure": "a calculated one from the Alexandria database"}, "ground_state": {"method": "r²SCAN+rVV10", "program": "our DFT code", "energy_above_hull_meV_per_atom": 6, "band_gap_eV": 0.66, "magnetic_order_without_the_4f_moments_of_Dy": "ferromagnetic", "kind_of_order_is_decided_in_this_method": false}, "notes_on_the_results": {"notes": ["The remaining notes are on the crystal's structure and ground state.", "The magnetic order is undecided, since the lowest states are too close to rank with confidence."]}, "run_times": {"this_property": ["Our DFT code, HSE06 single point with band energies (16 atoms, 16 k-points, bands at 3 k-points, spin-polarised): 4.6 min on 16 vCPUs (Intel Xeon)."]}}